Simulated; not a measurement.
{"material": "Sc₃CoC₄ on SiGe(110)", "family": "metallic compounds on silicon and germanium", "design": {"semiconductor": "SiGe", "face": "(110)", "contact": "Sc3CoC4"}, "name": "Sc₃CoC₄ on SiGe(110)", "semiconductor": "SiGe", "semiconductor_face": "(110)", "contact": "Sc3CoC4", "contact_structure": "relaxed from COD 4109719", "contact_space_group": "Immm", "spin": "none, so any magnetic order is left out", "terminating_element": null, "segregated_element": null, "method": "Periodic cells of alternating semiconductor and contact, each with two interfaces and its own orientation of the contact, which takes the strain. The learned potential PET-MAD chose each cell's endings and arrangement. Our DFT code then relaxed all but the semiconductor's middle in r²SCAN (PAW, 480 eV). A barrier joins r²SCAN's Fermi level to the bulk's HSE06 band edges through the electrostatic potential in that middle, with spin–orbit coupling in the valence edge. It and the interface energy are means of the cell's two interfaces. The interface energy is against the bulk semiconductor and the strained contact, whose strain energy is the learned potential's, at the chemical potentials given, which are in the middle of any range that is left free, and against the pure element for any added atoms. That with no reservoir has each cell at the potentials that favour it least, of those that the two crystals allow. A relaxation has settled once its forces are under 0.12 eV/Å and the next step promises under 0.03 eV, or once they are under 0.35 eV/Å and two steps have gained under 0.03 eV.", "check_against_measurements": {"summary": "This method failed its comparison with measurements on such contacts. Against published barriers of 12 compound contacts on Si and Ge, half of them sputtered nitrides and most with one reading, it was 0.30 eV off (root mean square). The difference between two contacts was 0.36 eV off, which is worse than the 0.26 eV of predicting none, and had the right sign in only 7 of 18 pairs that differ by 0.2 eV or more. Three of the nitrides, including the worst miss, had an amorphous layer at the interface, which the calculation lacks, but it fails without them too. SiGe and interface energies are unchecked. So these values are this method's, and aren't known to be a real contact's.", "properties": {}}, "notes": ["every interface is clean and at 0 K; the search lets the outer 3 to 4 Å of each crystal mix, which for a reactive metal can take up most or all of the contact, as that may be only 11 Å thick", "the search is short and can miss the lowest arrangement, and the barriers have no image lowering or band bending", "the k-mesh is shifted to leave out the zone's centre, so states at a band's very edge aren't sampled; a negative barrier means that the Fermi level lies in the band, and its size is rough", "VASP supplied the band edges' small steps from the k-mesh to the true extrema, and the spin–orbit shift", "SiGe is an ordered crystal, which stands for the alloy with equal parts"], "caution": "Some of these results are doubtful; see the notes after them.", "electron_barrier_eV": 0.49, "hole_barrier_eV": 0.55, "hse06_band_gap_eV": 1.03, "interface_energy_J_per_m2": 0.33, "interface_energy_with_no_reservoir_J_per_m2": 1.47, "values_are": "means over the cells", "cells_without_a_result": 0, "barrier_standard_error_eV": 0.08, "barrier_standard_error_is": "from these cells' scatter", "chemical_potentials_against_the_elements_eV": {"Si": 0.01, "Ge": 0.01, "Sc": -0.54, "Co": -1.65, "C": -0.4}, "cells": [{"contact_face": "(110)", "contact_strains_percent": [0.6, -1.3], "area_angstrom2": 65.2, "formula": "C40Co9Ge43Sc35Si42", "electron_barrier_eV": 0.41, "hole_barrier_eV": 0.63, "interface_energy_J_per_m2": 0.56, "k_mesh": [6, 2, 1], "largest_force_eV_per_angstrom": 0.093, "relaxation_settled": true, "thickest_mixed_layer_angstrom": 1.6, "contact_atoms": 84, "contact_atoms_over_3.6_angstrom_from_the_semiconductors": 64, "structure_from_the_learned_potential": {"lattice_angstrom": [[0.0, 5.545, 0.0], [-11.762, 0.0, 0.0], [-3.656, 0.463, 43.158]], "species": ["Sc", "Sc", "Co", "Co", "C", "C", "C", "C", "C", "C", "Sc", "Sc", "Sc", "Sc", "C", "C", "Co", "Sc", "Sc", "Sc", "Sc", "Ge", "Si", "Ge", "Ge", "Si", "Si", "Ge", "Ge", "Ge", "Si", "Si", "Si", "Si", "Si", "Si", "Ge", "Ge", "Ge", "Si", "Si", "Si", "Ge", "Ge", "Ge", "Si", "Si", "Si", "Ge", "Ge", "Ge", "Si", "Si", "Si", "Ge", "Ge", "Ge", "Si", "Si", "Si", "Ge", "Ge", "Ge", "Si", "Si", "Si", "Ge", "Ge", "Ge", "Si", "Si", "Si", "Ge", "Ge", "Ge", "Si", "Si", "Si", "Ge", "Ge", "Ge", "Ge", "Ge", "Si", "Ge", "Si", "Si", "Ge", "Si", "Si", "Ge", "Si", "Ge", "Ge", "Si", "Ge", "Si", "Ge", "Si", "Si", "Ge", "Si", "Ge", "Si", "Ge", "Sc", "Ge", "Sc", "Sc", "Sc", "Sc", "Sc", "C", "C", "C", "Sc", "C", "C", "C", "C", "C", "Co", "Co", "Sc", "Sc", "C", "C", "C", "C", "Sc", "Sc", "Sc", "Sc", "C", "C", "C", "C", "Co", "Co", "Sc", "Sc", "C", "C", "C", "C", "Sc", "Sc", "Sc", "Sc", "C", "C", "C", "C", "Co", "Co", "Sc", "Sc", "C", "C", "C", "C", "Sc", "Sc", "Sc", "Sc", "C", "C", "C", "C"], "cartesian_positions_angstrom": [[-7.829, 4.066, -16.775], [-1.953, 1.207, -16.55], [-7.829, 1.225, -16.593], [-1.95, 3.983, -16.471], [-9.266, 2.288, -15.734], [-6.394, 2.286, -15.734], [-0.442, 5.162, -15.606], [-3.455, 5.159, -15.603], [-6.246, 3.595, -15.322], [-9.416, 3.596, -15.321], [-11.501, 2.962, -15.2], [-4.163, 2.962, -15.193], [-9.962, 0.14, -15.228], [-5.696, 0.141, -15.232], [-0.443, 0.754, -14.684], [-3.455, 0.754, -14.686], [-1.946, 1.855, -13.921], [-7.832, 2.647, -13.951], [-1.948, 4.709, -13.878], [-11.688, 1.199, -12.452], [-3.965, 1.195, -12.453], [-7.82, 4.497, -11.956], [-1.947, 2.823, -11.852], [-3.989, 4.142, -11.818], [-11.669, 4.145, -11.818], [-6.017, 2.786, -11.846], [-9.636, 2.797, -11.844], [-1.95, 1.342, -9.86], [-5.89, 1.429, -9.82], [-9.77, 1.43, -9.825], [-3.953, 5.498, -9.797], [-11.713, 5.5, -9.797], [-7.832, 5.569, -9.825], [-1.955, 2.758, -7.897], [-5.878, 2.774, -7.842], [-9.794, 2.773, -7.844], [-7.835, 4.162, -7.867], [0.009, 4.145, -7.819], [-3.916, 4.145, -7.818], [-0.002, 0.01, -5.876], [-7.839, -0.006, -5.892], [-3.914, 0.01, -5.875], [-1.957, 1.398, -5.9], [-9.794, 1.385, -5.884], [-5.882, 1.384, -5.883], [-9.802, 2.772, -3.921], [-5.881, 2.772, -3.921], [-1.96, 2.772, -3.921], [0.0, 4.158, -3.921], [-7.841, 4.158, -3.921], [-3.921, 4.158, -3.921], [-7.841, 0.0, -1.96], [-3.921, 0.0, -1.96], [0.0, 0.0, -1.96], [-9.802, 1.386, -1.96], [-5.881, 1.386, -1.96], [-1.96, 1.386, -1.96], [-5.881, 2.772, 0.0], [-1.96, 2.772, 0.0], [-9.802, 2.772, 0.0], [-7.841, 4.158, 0.0], [-3.921, 4.158, 0.0], [0.0, 4.158, 0.0], [-3.921, 0.0, 1.96], [0.0, 0.0, 1.96], [-7.841, 0.0, 1.96], [-5.881, 1.386, 1.96], [-1.96, 1.386, 1.96], [-9.802, 1.386, 1.96], [-1.96, 2.772, 3.921], [-9.802, 2.772, 3.921], [-5.881, 2.772, 3.921], [-3.921, 4.158, 3.921], [0.0, 4.158, 3.921], [-7.841, 4.158, 3.921], [0.001, 0.005, 5.874], [-7.843, -0.008, 5.894], [-3.931, -0.001, 5.886], [-1.965, 1.381, 5.878], [-9.796, 1.386, 5.887], [-5.888, 1.386, 5.89], [-11.755, 4.156, 7.826], [-3.942, 4.154, 7.851], [-1.97, 2.786, 7.825], [-7.841, 4.16, 7.872], [-9.796, 2.766, 7.856], [-5.895, 2.76, 7.866], [-1.984, 1.344, 9.747], [-11.749, 5.549, 9.78], [-3.96, 5.534, 9.822], [-9.776, 1.392, 9.833], [-7.837, 5.534, 9.852], [-5.903, 1.402, 9.856], [-11.736, 4.067, 11.674], [-2.023, 2.715, 11.711], [-4.02, 4.179, 11.809], [-9.726, 2.75, 11.825], [-7.827, 4.224, 11.872], [-5.945, 2.742, 11.864], [-11.604, 0.047, 13.508], [-1.986, 1.338, 13.752], [-4.117, 0.085, 13.855], [-9.659, 1.518, 13.876], [-7.812, 5.446, 13.994], [-5.995, 1.586, 14.005], [-2.059, 4.02, 14.081], [-11.586, 4.224, 15.51], [-5.736, 3.995, 15.636], [-11.659, 1.536, 15.82], [-3.555, 1.031, 16.845], [-7.661, 1.023, 16.873], [-9.342, 3.864, 16.961], [-4.089, 3.163, 16.953], [-7.243, 3.126, 17.16], [-9.798, 0.453, 17.234], [-1.95, 3.808, 17.259], [-1.49, 0.373, 17.304], [-4.262, 4.388, 17.554], [-7.024, 4.415, 17.554], [-10.156, 1.686, 17.598], [-1.238, 1.668, 17.632], [-5.614, 5.488, 18.404], [-11.492, 2.732, 18.498], [-11.511, 5.422, 18.598], [-5.592, 2.641, 18.588], [-10.023, 3.8, 19.372], [-4.159, 1.009, 19.383], [-1.208, 3.78, 19.45], [-7.067, 1.009, 19.368], [-9.251, 1.575, 19.787], [-3.419, 4.382, 19.858], [-7.826, 4.349, 19.779], [-1.978, 1.564, 19.829], [-4.154, 2.135, 20.314], [-10.017, 4.914, 20.31], [-7.073, 2.13, 20.301], [-1.201, 4.916, 20.357], [-11.486, 0.504, 21.213], [-5.615, 3.268, 21.228], [-5.623, 0.49, 21.169], [-11.481, 3.261, 21.173], [-10.026, 1.634, 22.059], [-4.18, 4.4, 22.093], [-1.186, 1.636, 22.08], [-7.045, 4.395, 22.086], [-9.256, 4.974, 22.509], [-3.411, 2.194, 22.546], [-7.813, 2.192, 22.534], [-1.96, 4.975, 22.535], [-4.176, 5.539, 22.996], [-10.026, 2.764, 22.971], [-7.047, 5.534, 22.992], [-1.182, 2.768, 22.979], [-11.484, 3.905, 23.804], [-5.608, 1.132, 23.881], [-5.612, 3.893, 23.939], [-11.482, 1.138, 23.872], [-10.003, 5.049, 24.697], [-4.16, 2.24, 24.805], [-1.207, 5.05, 24.703], [-7.056, 2.238, 24.804], [-9.255, 2.824, 25.216], [-3.409, 0.035, 25.259], [-7.807, 0.033, 25.256], [-1.957, 2.821, 25.222], [-4.16, 3.353, 25.758], [-10.007, 0.622, 25.631], [-7.054, 3.353, 25.757], [-1.202, 0.625, 25.632]]}, "structure_relaxed_in_r2scan": {"lattice_angstrom": [[0.0, 5.545, 0.0], [-11.762, 0.0, 0.0], [-3.648, 0.452, 43.166]], "species": ["Sc", "Sc", "Co", "Co", "C", "C", "C", "C", "C", "C", "Sc", "Sc", "Sc", "Sc", "C", "C", "Co", "Sc", "Sc", "Sc", "Sc", "Ge", "Si", "Ge", "Ge", "Si", "Si", "Ge", "Ge", "Ge", "Si", "Si", "Si", "Si", "Si", "Si", "Ge", "Ge", "Ge", "Si", "Si", "Si", "Ge", "Ge", "Ge", "Si", "Si", "Si", "Ge", "Ge", "Ge", "Si", "Si", "Si", "Ge", "Ge", "Ge", "Si", "Si", "Si", "Ge", "Ge", "Ge", "Si", "Si", "Si", "Ge", "Ge", "Ge", "Si", "Si", "Si", "Ge", "Ge", "Ge", "Si", "Si", "Si", "Ge", "Ge", "Ge", "Ge", "Ge", "Si", "Ge", "Si", "Si", "Ge", "Si", "Si", "Ge", "Si", "Ge", "Ge", "Si", "Ge", "Si", "Ge", "Si", "Si", "Ge", "Si", "Ge", "Si", "Ge", "Sc", "Ge", "Sc", "Sc", "Sc", "Sc", "Sc", "C", "C", "C", "Sc", "C", "C", "C", "C", "C", "Co", "Co", "Sc", "Sc", "C", "C", "C", "C", "Sc", "Sc", "Sc", "Sc", "C", "C", "C", "C", "Co", "Co", "Sc", "Sc", "C", "C", "C", "C", "Sc", "Sc", "Sc", "Sc", "C", "C", "C", "C", "Co", "Co", "Sc", "Sc", "C", "C", "C", "C", "Sc", "Sc", "Sc", "Sc", "C", "C", "C", "C"], "cartesian_positions_angstrom": [[-7.836, 3.976, -16.761], [-1.96, 1.182, -16.595], [-7.839, 1.18, -16.613], [-1.956, 3.953, -16.513], [-9.292, 2.277, -15.806], [-6.381, 2.271, -15.806], [-0.466, 5.152, -15.661], [-3.45, 5.151, -15.664], [-6.259, 3.555, -15.25], [-9.413, 3.563, -15.246], [-11.478, 2.923, -15.29], [-4.195, 2.92, -15.298], [-9.974, 0.122, -15.269], [-5.7, 0.118, -15.277], [-0.459, 0.704, -14.716], [-3.458, 0.702, -14.715], [-1.958, 1.808, -13.912], [-7.842, 2.636, -14.009], [-1.96, 4.639, -13.909], [-11.688, 1.168, -12.553], [-3.994, 1.168, -12.557], [-7.84, 4.498, -11.979], [-1.961, 2.773, -11.828], [-3.97, 4.126, -11.798], [-11.713, 4.126, -11.799], [-6.011, 2.806, -11.822], [-9.671, 2.807, -11.824], [-1.96, 1.354, -9.823], [-5.904, 1.424, -9.823], [-9.778, 1.425, -9.824], [-3.956, 5.511, -9.777], [-11.726, 5.511, -9.777], [-7.841, 5.545, -9.827], [-1.96, 2.772, -7.864], [-5.885, 2.769, -7.84], [-9.797, 2.769, -7.841], [-7.841, 4.159, -7.862], [0.008, 4.15, -7.812], [-3.928, 4.15, -7.812], [-0.001, 0.008, -5.871], [-7.841, -0.007, -5.891], [-3.92, 0.008, -5.871], [-1.96, 1.392, -5.889], [-9.797, 1.385, -5.882], [-5.886, 1.385, -5.881], [-9.802, 2.772, -3.921], [-5.881, 2.772, -3.921], [-1.96, 2.772, -3.921], [0.0, 4.158, -3.921], [-7.841, 4.158, -3.921], [-3.921, 4.158, -3.921], [-7.841, 0.0, -1.96], [-3.921, 0.0, -1.96], [0.0, 0.0, -1.96], [-9.802, 1.386, -1.96], [-5.881, 1.386, -1.96], [-1.96, 1.386, -1.96], [-5.881, 2.772, 0.0], [-1.96, 2.772, 0.0], [-9.802, 2.772, 0.0], [-7.841, 4.158, 0.0], [-3.921, 4.158, 0.0], [0.0, 4.158, 0.0], [-3.921, 0.0, 1.96], [0.0, 0.0, 1.96], [-7.841, 0.0, 1.96], [-5.881, 1.386, 1.96], [-1.96, 1.386, 1.96], [-9.802, 1.386, 1.96], [-1.96, 2.772, 3.921], [-9.802, 2.772, 3.921], [-5.881, 2.772, 3.921], [-3.921, 4.158, 3.921], [0.0, 4.158, 3.921], [-7.841, 4.158, 3.921], [0.004, 0.008, 5.874], [-7.843, -0.002, 5.89], [-3.927, 0.005, 5.879], [-1.962, 1.386, 5.874], [-9.798, 1.393, 5.885], [-5.887, 1.392, 5.885], [-11.755, 4.169, 7.832], [-3.934, 4.166, 7.84], [-1.963, 2.796, 7.815], [-7.842, 4.172, 7.867], [-9.797, 2.778, 7.849], [-5.89, 2.777, 7.847], [-1.974, 1.366, 9.736], [-11.748, 5.56, 9.793], [-3.948, 5.556, 9.8], [-9.779, 1.408, 9.821], [-7.834, 5.555, 9.838], [-5.895, 1.418, 9.822], [-11.728, 4.093, 11.701], [-2.018, 2.745, 11.684], [-4.0, 4.21, 11.784], [-9.722, 2.76, 11.807], [-7.825, 4.242, 11.85], [-5.931, 2.773, 11.808], [-11.637, 0.102, 13.516], [-1.996, 1.389, 13.739], [-4.127, 0.122, 13.806], [-9.64, 1.546, 13.87], [-7.802, 5.466, 13.961], [-6.003, 1.612, 13.92], [-2.078, 4.061, 14.086], [-11.657, 4.436, 15.706], [-5.677, 3.844, 15.685], [-11.665, 1.728, 15.764], [-3.435, 0.833, 16.958], [-7.585, 0.889, 16.855], [-9.291, 3.773, 16.999], [-4.066, 3.012, 16.897], [-7.24, 2.993, 17.084], [-9.772, 0.382, 17.131], [-1.992, 3.578, 17.278], [-1.274, 0.119, 16.866], [-4.185, 4.243, 17.595], [-7.033, 4.258, 17.595], [-10.182, 1.541, 17.611], [-1.216, 1.406, 17.55], [-5.611, 5.359, 18.388], [-11.47, 2.617, 18.461], [-11.539, 5.33, 18.546], [-5.577, 2.545, 18.533], [-10.015, 3.724, 19.338], [-4.146, 0.909, 19.322], [-1.193, 3.668, 19.395], [-7.056, 0.924, 19.324], [-9.238, 1.466, 19.765], [-3.412, 4.254, 19.853], [-7.817, 4.25, 19.782], [-1.957, 1.455, 19.814], [-4.142, 2.018, 20.276], [-10.031, 4.82, 20.277], [-7.06, 2.028, 20.269], [-1.193, 4.802, 20.305], [-11.481, 0.401, 21.173], [-5.608, 3.172, 21.19], [-5.61, 0.393, 21.145], [-11.478, 3.162, 21.155], [-10.031, 1.544, 22.007], [-4.16, 4.323, 22.075], [-1.179, 1.537, 22.045], [-7.051, 4.32, 22.056], [-9.252, 4.889, 22.496], [-3.397, 2.109, 22.507], [-7.817, 2.11, 22.491], [-1.953, 4.889, 22.52], [-4.17, 5.46, 22.984], [-10.022, 2.67, 22.937], [-7.046, 5.455, 22.973], [-1.181, 2.677, 22.945], [-11.484, 3.826, 23.799], [-5.606, 1.063, 23.846], [-5.609, 3.828, 23.89], [-11.478, 1.062, 23.844], [-10.013, 4.972, 24.691], [-4.163, 2.172, 24.769], [-1.196, 4.978, 24.699], [-7.048, 2.171, 24.761], [-9.259, 2.746, 25.174], [-3.397, -0.026, 25.226], [-7.815, -0.028, 25.217], [-1.951, 2.75, 25.182], [-4.154, 3.306, 25.682], [-10.023, 0.517, 25.652], [-7.059, 3.303, 25.678], [-1.183, 0.52, 25.656]]}}, {"contact_face": "(101)", "contact_strains_percent": [4.9, 3.3], "area_angstrom2": 87.0, "formula": "C48Co12Ge58Sc45Si56", "electron_barrier_eV": 0.56, "hole_barrier_eV": 0.48, "interface_energy_J_per_m2": 0.24, "k_mesh": [4, 2, 1], "largest_force_eV_per_angstrom": 0.094, "relaxation_settled": true, "thickest_mixed_layer_angstrom": 0.0, "contact_atoms": 105, "contact_atoms_over_3.6_angstrom_from_the_semiconductors": 79, "structure_from_the_learned_potential": {"lattice_angstrom": [[3.921, 5.545, 0.0], [-11.762, 5.545, 0.0], [-0.953, 3.383, 42.998]], "species": ["Sc", "Sc", "Sc", "C", "C", "C", "C", "C", "C", "Co", "Co", "Co", "C", "C", "C", "C", "C", "C", "Sc", "Sc", "Sc", "Sc", "Sc", "Sc", "Sc", "Sc", "Sc", "Ge", "Si", "Si", "Ge", "Ge", "Ge", "Ge", "Si", "Si", "Ge", "Ge", "Si", "Si", "Si", "Si", "Ge", "Ge", "Si", "Si", "Ge", "Ge", "Ge", "Ge", "Si", "Si", "Si", "Si", "Ge", "Ge", "Si", "Si", "Ge", "Ge", "Si", "Si", "Si", "Si", "Ge", "Ge", "Ge", "Ge", "Si", "Si", "Si", "Si", "Ge", "Ge", "Ge", "Ge", "Si", "Si", "Si", "Si", "Ge", "Ge", "Ge", "Ge", "Si", "Si", "Si", "Si", "Ge", "Ge", "Ge", "Ge", "Si", "Si", "Si", "Si", "Ge", "Ge", "Ge", "Ge", "Si", "Si", "Si", "Si", "Ge", "Ge", "Ge", "Ge", "Si", "Si", "Si", "Si", "Ge", "Ge", "Ge", "Ge", "Ge", "Ge", "Si", "Si", "Ge", "Si", "Ge", "Si", "Si", "Ge", "Si", "Ge", "Ge", "Ge", "Si", "Si", "Ge", "Ge", "Si", "Si", "Si", "Ge", "Si", "Ge", "Ge", "Sc", "Sc", "Sc", "Sc", "Sc", "Sc", "Sc", "Sc", "Sc", "C", "C", "C", "C", "C", "C", "Co", "Co", "Co", "C", "C", "C", "C", "C", "C", "Sc", "Sc", "Sc", "Sc", "Sc", "Sc", "Sc", "Sc", "Sc", "C", "C", "C", "C", "C", "C", "Co", "Co", "Co", "C", "C", "C", "C", "C", "C", "Sc", "Sc", "Sc", "Sc", "Sc", "Sc", "Sc", "Sc", "Sc", "C", "C", "C", "C", "C", "C", "Co", "Co", "Co", "C", "C", "C", "C", "C", "C", "Sc", "Sc", "Sc", "Sc", "Sc", "Sc"], "cartesian_positions_angstrom": [[-9.615, 5.767, -18.735], [-3.035, 7.605, -18.731], [-0.446, 3.932, -18.677], [-8.234, 7.643, -18.112], [-7.374, 6.412, -18.13], [1.771, 4.602, -18.063], [0.906, 5.823, -18.046], [-5.595, 3.956, -18.07], [-4.731, 2.727, -18.051], [-5.253, 6.031, -17.768], [-2.667, 2.367, -17.668], [-7.923, 9.748, -17.591], [-4.932, 8.141, -17.344], [-5.796, 9.356, -17.346], [-3.201, 5.677, -17.275], [0.289, 0.741, -17.237], [-2.342, 4.441, -17.193], [-0.579, 1.973, -17.174], [-7.478, 4.486, -16.923], [1.674, 2.608, -16.805], [-0.974, 6.363, -16.751], [-6.887, 7.535, -16.212], [2.132, 5.871, -16.103], [-4.335, 3.974, -16.125], [-3.906, 7.098, -15.669], [-10.202, 5.173, -15.642], [-1.228, 3.409, -15.567], [-8.448, 9.29, -14.994], [-7.799, 5.425, -14.055], [0.043, 5.521, -13.976], [-1.828, 7.046, -13.882], [-9.734, 7.1, -13.876], [-5.828, 6.883, -13.736], [-2.04, 1.547, -13.662], [-3.803, 5.381, -13.684], [3.786, 5.612, -13.53], [-7.842, 4.161, -11.929], [0.017, 4.185, -11.894], [-1.937, 8.334, -11.853], [-9.806, 8.3, -11.797], [-5.874, 8.284, -11.799], [-1.952, 2.803, -11.677], [-7.842, 9.67, -11.661], [-3.902, 4.172, -11.659], [-7.827, 5.524, -9.909], [0.007, 5.547, -9.884], [-1.946, 6.956, -9.861], [-9.797, 6.904, -9.83], [-5.884, 6.948, -9.807], [-1.941, 1.372, -9.761], [-3.916, 5.586, -9.753], [-7.836, 11.068, -9.736], [-1.95, 8.321, -7.874], [-9.799, 8.304, -7.864], [-7.836, 4.162, -7.901], [0.007, 4.162, -7.892], [-5.878, 8.313, -7.837], [-1.958, 2.777, -7.825], [-3.913, 4.169, -7.822], [-7.838, 9.687, -7.795], [-7.839, 5.534, -5.909], [-3.914, 5.552, -5.869], [-0.0, 0.006, -5.864], [0.001, 5.538, -5.905], [-5.877, 6.927, -5.879], [-1.953, 6.939, -5.898], [-9.798, 6.929, -5.89], [-1.96, 1.385, -5.873], [-5.881, 8.317, -3.921], [-5.881, 2.772, -3.921], [1.96, 2.772, -3.921], [-1.96, 2.772, -3.921], [-7.841, 4.158, -3.921], [-3.921, 4.158, -3.921], [-7.841, 9.703, -3.921], [0.0, 4.158, -3.921], [-7.841, 5.545, -1.96], [-3.921, 5.545, -1.96], [0.0, 0.0, -1.96], [0.0, 5.545, -1.96], [-5.881, 6.931, -1.96], [-1.96, 6.931, -1.96], [-9.802, 6.931, -1.96], [-1.96, 1.386, -1.96], [-5.881, 8.317, 0.0], [-5.881, 2.772, 0.0], [1.96, 2.772, 0.0], [-1.96, 2.772, 0.0], [-7.841, 4.158, 0.0], [-3.921, 4.158, 0.0], [-7.841, 9.703, 0.0], [0.0, 4.158, 0.0], [-7.841, 5.545, 1.96], [-3.921, 5.545, 1.96], [0.0, 0.0, 1.96], [0.0, 5.545, 1.96], [-5.881, 6.931, 1.96], [-1.96, 6.931, 1.96], [-9.802, 6.931, 1.96], [-1.96, 1.386, 1.96], [-5.881, 8.317, 3.921], [-5.881, 2.772, 3.921], [1.96, 2.772, 3.921], [-1.96, 2.772, 3.921], [-7.841, 4.158, 3.921], [-3.921, 4.158, 3.921], [-7.841, 9.703, 3.921], [0.0, 4.158, 3.921], [-7.843, 5.566, 5.845], [-3.925, 5.536, 5.913], [-0.006, -0.016, 5.923], [-0.003, 5.541, 5.866], [-5.878, 6.945, 5.905], [-1.962, 6.924, 5.868], [-9.807, 6.927, 5.876], [-1.964, 1.385, 5.901], [0.0, 4.108, 7.783], [-7.849, 4.182, 7.777], [-5.898, 2.794, 7.797], [-9.796, 8.288, 7.845], [-3.924, 4.162, 7.908], [-5.882, 8.337, 7.883], [-7.854, 9.715, 7.935], [-1.972, 2.745, 7.892], [-0.018, 5.513, 9.695], [-1.953, 6.898, 9.697], [-7.83, 5.561, 9.718], [-9.804, 6.942, 9.831], [-5.88, 6.95, 9.855], [-1.986, 1.356, 9.877], [-3.931, 5.532, 9.922], [-7.842, 11.073, 9.96], [-7.74, 3.998, 11.522], [-0.134, 4.32, 11.699], [-1.823, 8.169, 11.702], [1.891, 2.835, 11.766], [-2.099, 2.649, 11.927], [-3.937, 4.218, 11.976], [-6.071, 8.04, 12.027], [-7.892, 9.827, 12.062], [-7.221, 6.009, 12.996], [-2.709, 6.362, 13.587], [-9.39, 4.569, 13.645], [-0.027, 2.634, 13.693], [0.408, 5.789, 14.143], [-6.066, 3.878, 14.126], [-8.812, 7.758, 14.225], [-2.945, 3.38, 14.773], [-5.598, 7.158, 14.844], [3.548, 5.255, 14.958], [-1.582, 5.32, 15.203], [-3.347, 7.789, 15.202], [-4.206, 9.028, 15.254], [-0.727, 4.085, 15.283], [-9.893, 5.946, 15.344], [1.003, 1.61, 15.378], [-7.76, 5.56, 15.595], [-1.261, 7.384, 15.692], [1.323, 3.716, 15.787], [1.666, 5.801, 16.086], [0.797, 7.026, 16.076], [-4.83, 3.937, 16.061], [-5.699, 5.155, 16.089], [-7.458, 7.663, 16.136], [-8.326, 8.885, 16.151], [-3.476, 5.819, 16.697], [-0.892, 2.143, 16.756], [-6.068, 9.534, 16.757], [-0.366, 5.282, 17.294], [-6.892, 3.43, 17.269], [-9.474, 7.107, 17.336], [2.749, 4.699, 17.976], [-3.783, 2.856, 17.918], [-6.394, 6.529, 17.92], [0.237, 1.036, 18.504], [-2.381, 4.744, 18.488], [-4.975, 8.428, 18.496], [-1.545, 3.553, 18.505], [-4.139, 7.24, 18.478], [-10.686, 5.393, 18.513], [0.554, 3.156, 18.904], [-2.054, 6.847, 18.882], [-8.583, 4.977, 18.95], [-9.097, 8.29, 19.344], [0.031, 6.452, 19.322], [-6.498, 4.589, 19.312], [0.871, 5.264, 19.329], [-5.654, 3.405, 19.312], [-8.258, 7.097, 19.348], [-1.646, 1.602, 19.911], [-4.246, 5.284, 19.905], [-6.855, 8.974, 19.908], [-1.144, 4.735, 20.511], [-3.734, 8.401, 20.51], [-10.282, 6.568, 20.51], [1.975, 4.159, 21.113], [-4.552, 2.307, 21.114], [-7.152, 5.989, 21.111], [-0.543, 0.496, 21.67], [-3.146, 4.193, 21.706], [-5.75, 7.877, 21.688], [-2.307, 3.007, 21.703], [-4.913, 6.688, 21.693], [-7.549, 10.392, 21.673], [-0.218, 2.614, 22.069], [-2.825, 6.291, 22.126], [-5.433, 9.979, 22.104], [-9.88, 7.744, 22.502], [-0.743, 5.901, 22.535], [-7.259, 4.043, 22.509], [0.096, 4.712, 22.519], [-2.498, 8.398, 22.53], [-9.038, 6.558, 22.512], [1.515, 6.605, 23.101], [-5.017, 4.736, 23.103], [-7.629, 8.432, 23.048], [-1.909, 4.166, 23.753], [-4.511, 7.853, 23.726], [-11.086, 6.022, 23.685]]}, "structure_relaxed_in_r2scan": {"lattice_angstrom": [[3.921, 5.545, 0.0], [-11.762, 5.545, 0.0], [-0.987, 3.355, 43.013]], "species": ["Sc", "Sc", "Sc", "C", "C", "C", "C", "C", "C", "Co", "Co", "Co", "C", "C", "C", "C", "C", "C", "Sc", "Sc", "Sc", "Sc", "Sc", "Sc", "Sc", "Sc", "Sc", "Ge", "Si", "Si", "Ge", "Ge", "Ge", "Ge", "Si", "Si", "Ge", "Ge", "Si", "Si", "Si", "Si", "Ge", "Ge", "Si", "Si", "Ge", "Ge", "Ge", "Ge", "Si", "Si", "Si", "Si", "Ge", "Ge", "Si", "Si", "Ge", "Ge", "Si", "Si", "Si", "Si", "Ge", "Ge", "Ge", "Ge", "Si", "Si", "Si", "Si", "Ge", "Ge", "Ge", "Ge", "Si", "Si", "Si", "Si", "Ge", "Ge", "Ge", "Ge", "Si", "Si", "Si", "Si", "Ge", "Ge", "Ge", "Ge", "Si", "Si", "Si", "Si", "Ge", "Ge", "Ge", "Ge", "Si", "Si", "Si", "Si", "Ge", "Ge", "Ge", "Ge", "Si", "Si", "Si", "Si", "Ge", "Ge", "Ge", "Ge", "Ge", "Ge", "Si", "Si", "Ge", "Si", "Ge", "Si", "Si", "Ge", "Si", "Ge", "Ge", "Ge", "Si", "Si", "Ge", "Ge", "Si", "Si", "Si", "Ge", "Si", "Ge", "Ge", "Sc", "Sc", "Sc", "Sc", "Sc", "Sc", "Sc", "Sc", "Sc", "C", "C", "C", "C", "C", "C", "Co", "Co", "Co", "C", "C", "C", "C", "C", "C", "Sc", "Sc", "Sc", "Sc", "Sc", "Sc", "Sc", "Sc", "Sc", "C", "C", "C", "C", "C", "C", "Co", "Co", "Co", "C", "C", "C", "C", "C", "C", "Sc", "Sc", "Sc", "Sc", "Sc", "Sc", "Sc", "Sc", "Sc", "C", "C", "C", "C", "C", "C", "Co", "Co", "Co", "C", "C", "C", "C", "C", "C", "Sc", "Sc", "Sc", "Sc", "Sc", "Sc"], "cartesian_positions_angstrom": [[-9.624, 5.766, -18.737], [-3.057, 7.593, -18.738], [-0.456, 3.92, -18.68], [-8.219, 7.625, -18.077], [-7.34, 6.434, -18.128], [1.768, 4.608, -18.036], [0.911, 5.82, -18.011], [-5.597, 3.937, -18.004], [-4.713, 2.736, -18.033], [-5.275, 6.042, -17.675], [-2.678, 2.369, -17.617], [-7.917, 9.734, -17.515], [-4.945, 8.14, -17.355], [-5.785, 9.341, -17.33], [-3.208, 5.682, -17.289], [0.287, 0.762, -17.226], [-2.36, 4.459, -17.189], [-0.568, 1.98, -17.186], [-7.48, 4.511, -16.893], [1.686, 2.622, -16.74], [-0.974, 6.361, -16.733], [-6.906, 7.577, -16.176], [2.165, 5.864, -16.084], [-4.326, 3.982, -16.106], [-3.925, 7.098, -15.647], [-10.212, 5.207, -15.625], [-1.274, 3.403, -15.553], [-8.43, 9.315, -14.91], [-7.821, 5.423, -14.031], [0.03, 5.515, -13.955], [-1.831, 7.076, -13.872], [-9.734, 7.113, -13.899], [-5.828, 6.883, -13.723], [-2.067, 1.546, -13.653], [-3.758, 5.386, -13.673], [3.802, 5.646, -13.491], [-7.843, 4.165, -11.904], [0.005, 4.166, -11.881], [-1.933, 8.347, -11.825], [-9.815, 8.282, -11.802], [-5.872, 8.283, -11.776], [-1.96, 2.789, -11.656], [-7.856, 9.658, -11.67], [-3.896, 4.176, -11.642], [-7.836, 5.529, -9.89], [0.0, 5.54, -9.872], [-1.946, 6.958, -9.849], [-9.814, 6.899, -9.829], [-5.892, 6.948, -9.792], [-1.946, 1.359, -9.753], [-3.918, 5.592, -9.746], [-7.841, 11.053, -9.731], [-1.951, 8.326, -7.869], [-9.808, 8.299, -7.865], [-7.841, 4.164, -7.892], [0.0, 4.158, -7.886], [-5.882, 8.313, -7.829], [-1.964, 2.77, -7.824], [-3.913, 4.173, -7.821], [-7.844, 9.682, -7.792], [-7.841, 5.535, -5.904], [-3.916, 5.549, -5.868], [-0.004, 0.0, -5.864], [-0.001, 5.538, -5.902], [-5.878, 6.928, -5.875], [-1.955, 6.942, -5.896], [-9.803, 6.93, -5.889], [-1.961, 1.387, -5.871], [-5.881, 8.317, -3.921], [-5.881, 2.772, -3.921], [1.96, 2.772, -3.921], [-1.96, 2.772, -3.921], [-7.841, 4.158, -3.921], [-3.921, 4.158, -3.921], [-7.841, 9.703, -3.921], [0.0, 4.158, -3.921], [-7.841, 5.545, -1.96], [-3.921, 5.545, -1.96], [0.0, 0.0, -1.96], [0.0, 5.545, -1.96], [-5.881, 6.931, -1.96], [-1.96, 6.931, -1.96], [-9.802, 6.931, -1.96], [-1.96, 1.386, -1.96], [-5.881, 8.317, 0.0], [-5.881, 2.772, 0.0], [1.96, 2.772, 0.0], [-1.96, 2.772, 0.0], [-7.841, 4.158, 0.0], [-3.921, 4.158, 0.0], [-7.841, 9.703, 0.0], [0.0, 4.158, 0.0], [-7.841, 5.545, 1.96], [-3.921, 5.545, 1.96], [0.0, 0.0, 1.96], [0.0, 5.545, 1.96], [-5.881, 6.931, 1.96], [-1.96, 6.931, 1.96], [-9.802, 6.931, 1.96], [-1.96, 1.386, 1.96], [-5.881, 8.317, 3.921], [-5.881, 2.772, 3.921], [1.96, 2.772, 3.921], [-1.96, 2.772, 3.921], [-7.841, 4.158, 3.921], [-3.921, 4.158, 3.921], [-7.841, 9.703, 3.921], [0.0, 4.158, 3.921], [-7.842, 5.571, 5.84], [-3.923, 5.544, 5.908], [-0.004, -0.011, 5.915], [-0.006, 5.54, 5.863], [-5.877, 6.952, 5.905], [-1.96, 6.934, 5.867], [-9.805, 6.933, 5.87], [-1.967, 1.386, 5.895], [0.001, 4.114, 7.778], [-7.851, 4.202, 7.773], [-5.9, 2.814, 7.788], [-9.794, 8.296, 7.832], [-3.924, 4.177, 7.904], [-5.873, 8.35, 7.875], [-7.85, 9.718, 7.918], [-1.975, 2.756, 7.876], [-0.022, 5.532, 9.67], [-1.954, 6.92, 9.678], [-7.826, 5.579, 9.719], [-9.808, 6.96, 9.817], [-5.881, 6.982, 9.871], [-1.986, 1.365, 9.853], [-3.93, 5.56, 9.909], [-7.842, 11.087, 9.926], [-7.752, 3.996, 11.497], [-0.162, 4.347, 11.689], [-1.81, 8.192, 11.681], [1.885, 2.862, 11.744], [-2.08, 2.668, 11.894], [-3.93, 4.242, 11.982], [-6.1, 8.056, 12.046], [-7.9, 9.868, 12.058], [-7.222, 5.988, 12.917], [-2.629, 6.366, 13.572], [-9.37, 4.528, 13.616], [0.003, 2.642, 13.669], [0.426, 5.78, 14.124], [-6.084, 3.889, 14.098], [-8.774, 7.724, 14.174], [-2.931, 3.392, 14.75], [-5.585, 7.14, 14.785], [3.566, 5.25, 14.92], [-1.542, 5.3, 15.203], [-3.338, 7.78, 15.2], [-4.199, 8.999, 15.258], [-0.696, 4.077, 15.301], [-9.886, 5.954, 15.334], [1.036, 1.612, 15.372], [-7.746, 5.579, 15.506], [-1.227, 7.391, 15.637], [1.369, 3.714, 15.686], [1.69, 5.822, 16.024], [0.806, 7.023, 16.05], [-4.819, 3.933, 16.021], [-5.669, 5.143, 16.054], [-7.452, 7.676, 16.098], [-8.323, 8.868, 16.121], [-3.444, 5.836, 16.701], [-0.849, 2.166, 16.758], [-6.038, 9.542, 16.753], [-0.348, 5.271, 17.301], [-6.892, 3.42, 17.257], [-9.476, 7.102, 17.331], [2.738, 4.684, 17.961], [-3.782, 2.844, 17.908], [-6.392, 6.515, 17.899], [0.238, 1.024, 18.506], [-2.38, 4.745, 18.496], [-4.974, 8.417, 18.492], [-1.539, 3.548, 18.503], [-4.125, 7.231, 18.48], [-10.688, 5.386, 18.509], [0.546, 3.134, 18.968], [-2.045, 6.849, 18.861], [-8.596, 4.969, 18.99], [-9.102, 8.275, 19.33], [0.02, 6.445, 19.326], [-6.498, 4.577, 19.297], [0.877, 5.254, 19.31], [-5.659, 3.386, 19.296], [-8.261, 7.082, 19.332], [-1.663, 1.598, 19.913], [-4.249, 5.278, 19.906], [-6.861, 8.956, 19.905], [-1.16, 4.745, 20.513], [-3.734, 8.369, 20.518], [-10.29, 6.557, 20.515], [1.966, 4.158, 21.126], [-4.565, 2.292, 21.126], [-7.152, 5.972, 21.119], [-0.556, 0.486, 21.698], [-3.156, 4.185, 21.735], [-5.77, 7.86, 21.722], [-2.317, 2.993, 21.732], [-4.913, 6.67, 21.703], [-7.556, 10.382, 21.694], [-0.222, 2.601, 22.046], [-2.849, 6.266, 22.169], [-5.439, 9.98, 22.06], [-9.889, 7.728, 22.519], [-0.772, 5.884, 22.547], [-7.274, 4.021, 22.528], [0.077, 4.697, 22.543], [-2.513, 8.369, 22.534], [-9.052, 6.544, 22.523], [1.494, 6.597, 23.133], [-5.033, 4.724, 23.125], [-7.633, 8.428, 23.071], [-1.928, 4.146, 23.773], [-4.543, 7.843, 23.73], [-11.099, 6.007, 23.693]]}}, {"contact_face": "(001)", "contact_strains_percent": [4.9, -6.7], "area_angstrom2": 43.5, "formula": "C24Co6Ge27Sc26Si23", "electron_barrier_eV": 0.3, "hole_barrier_eV": 0.74, "interface_energy_J_per_m2": 0.1, "rough_electron_barriers_at_the_semiconductors_upper_and_lower_faces_from_the_field_in_its_middle_eV": [0.4, 0.2], "depth_of_the_deepest_atom_whose_bonding_differs_from_the_bulks_angstrom": 4.0, "k_mesh": [6, 4, 1], "largest_force_eV_per_angstrom": 0.077, "relaxation_settled": true, "thickest_mixed_layer_angstrom": 2.3, "contact_atoms": 56, "contact_atoms_over_3.6_angstrom_from_the_semiconductors": 41, "structure_from_the_learned_potential": {"lattice_angstrom": [[0.0, 5.545, 0.0], [-7.841, 0.0, 0.0], [-2.381, 1.989, 39.948]], "species": ["C", "C", "C", "C", "C", "C", "Sc", "Sc", "Sc", "Sc", "Sc", "Sc", "Ge", "Ge", "Ge", "Sc", "Ge", "Si", "Si", "Ge", "Ge", "Si", "Si", "Ge", "Si", "Si", "Ge", "Ge", "Si", "Si", "Ge", "Ge", "Si", "Si", "Ge", "Ge", "Si", "Si", "Ge", "Ge", "Si", "Si", "Ge", "Ge", "Si", "Si", "Ge", "Ge", "Si", "Si", "Ge", "Ge", "Ge", "Ge", "Si", "Si", "Ge", "Si", "Ge", "Sc", "Si", "Ge", "Si", "Ge", "Sc", "Sc", "Sc", "Sc", "Sc", "Sc", "C", "C", "C", "C", "C", "C", "Co", "Co", "Co", "Sc", "Sc", "Sc", "C", "C", "C", "C", "C", "C", "Sc", "Sc", "Sc", "Sc", "Sc", "Sc", "C", "C", "C", "C", "C", "C", "Co", "Co", "Co", "Sc", "Sc", "Sc"], "cartesian_positions_angstrom": [[-6.457, 5.423, -15.421], [-5.636, 4.226, -15.39], [-0.396, 2.343, -15.378], [-1.257, 3.505, -15.372], [-3.028, 0.507, -15.341], [-3.832, 1.688, -15.338], [-0.823, 0.145, -14.844], [-6.029, 2.052, -14.813], [-3.444, 3.879, -14.77], [-6.112, 4.944, -13.173], [-0.81, 2.799, -13.116], [-3.379, 1.062, -12.996], [-0.815, 5.433, -12.242], [-5.905, 2.302, -12.127], [-3.849, 3.867, -12.041], [-1.9, 3.99, -10.133], [-1.929, 1.359, -10.012], [-4.012, 5.481, -9.975], [-7.724, 0.075, -9.905], [-5.837, 1.472, -9.84], [-3.914, 4.18, -7.862], [-1.99, 2.677, -7.823], [-5.853, 2.786, -7.85], [-7.824, 4.131, -7.875], [-3.925, 0.001, -5.89], [0.009, -0.018, -5.906], [-5.879, 1.39, -5.892], [-1.954, 1.35, -5.846], [-1.96, 2.772, -3.921], [-5.881, 2.772, -3.921], [-3.921, 4.158, -3.921], [0.0, 4.158, -3.921], [0.0, 0.0, -1.96], [-3.921, 0.0, -1.96], [-1.96, 1.386, -1.96], [-5.881, 1.386, -1.96], [-5.881, 2.772, 0.0], [-1.96, 2.772, 0.0], [0.0, 4.158, 0.0], [-3.921, 4.158, 0.0], [-3.921, 0.0, 1.96], [0.0, 0.0, 1.96], [-5.881, 1.386, 1.96], [-1.96, 1.386, 1.96], [-1.96, 2.772, 3.921], [-5.881, 2.772, 3.921], [-3.921, 4.158, 3.921], [0.0, 4.158, 3.921], [0.003, 0.022, 5.863], [-3.932, -0.014, 5.907], [-1.969, 1.378, 5.876], [-5.877, 1.388, 5.892], [-7.832, 4.276, 7.855], [-3.93, 4.144, 7.878], [-1.954, 2.788, 7.818], [-5.89, 2.752, 7.881], [-2.185, 1.532, 9.888], [-3.867, 5.473, 9.897], [-5.776, 1.377, 9.944], [-0.038, 2.982, 10.153], [-0.146, 5.686, 10.325], [-3.491, 4.635, 12.089], [-5.687, 3.072, 12.074], [-0.423, 1.498, 12.425], [-5.839, 0.337, 13.181], [-3.121, 2.033, 13.028], [-0.581, 4.19, 13.103], [-5.827, 3.067, 14.785], [-3.211, 4.909, 14.788], [-0.596, 1.26, 14.953], [-5.394, 5.258, 15.424], [-0.16, 3.456, 15.416], [-3.616, 2.736, 15.374], [-1.017, 4.604, 15.423], [-6.208, 0.902, 15.442], [-2.818, 1.548, 15.391], [-7.08, 2.189, 16.996], [-4.509, 4.002, 16.961], [-1.93, 0.282, 16.988], [-7.115, 4.934, 16.987], [-4.502, 1.231, 16.977], [-1.903, 3.083, 16.976], [-6.229, 0.912, 18.503], [-3.62, 2.752, 18.496], [-1.01, 4.601, 18.495], [-0.169, 3.41, 18.497], [-5.392, 5.264, 18.504], [-2.78, 1.56, 18.497], [-0.587, 1.233, 19.242], [-5.81, 3.085, 19.252], [-3.203, 4.923, 19.25], [-5.814, 0.311, 20.741], [-3.2, 2.152, 20.739], [-0.584, 4.009, 20.738], [-0.165, 0.645, 21.486], [-5.389, 2.489, 21.491], [-2.778, 4.332, 21.492], [-6.229, 3.683, 21.492], [-3.619, 5.523, 21.491], [-1.003, 1.835, 21.486], [-7.104, 4.954, 23.006], [-4.526, 1.211, 23.003], [-1.88, 3.091, 22.988], [-7.114, 2.169, 23.016], [-4.507, 3.997, 23.02], [-1.894, 0.309, 23.016]]}, "structure_relaxed_in_r2scan": {"lattice_angstrom": [[0.0, 5.545, 0.0], [-7.841, 0.0, 0.0], [-2.303, 1.969, 39.916]], "species": ["C", "C", "C", "C", "C", "C", "Sc", "Sc", "Sc", "Sc", "Sc", "Sc", "Ge", "Ge", "Ge", "Sc", "Ge", "Si", "Si", "Ge", "Ge", "Si", "Si", "Ge", "Si", "Si", "Ge", "Ge", "Si", "Si", "Ge", "Ge", "Si", "Si", "Ge", "Ge", "Si", "Si", "Ge", "Ge", "Si", "Si", "Ge", "Ge", "Si", "Si", "Ge", "Ge", "Si", "Si", "Ge", "Ge", "Ge", "Ge", "Si", "Si", "Ge", "Si", "Ge", "Sc", "Si", "Ge", "Si", "Ge", "Sc", "Sc", "Sc", "Sc", "Sc", "Sc", "C", "C", "C", "C", "C", "C", "Co", "Co", "Co", "Sc", "Sc", "Sc", "C", "C", "C", "C", "C", "C", "Sc", "Sc", "Sc", "Sc", "Sc", "Sc", "C", "C", "C", "C", "C", "C", "Co", "Co", "Co", "Sc", "Sc", "Sc"], "cartesian_positions_angstrom": [[-6.519, 5.425, -15.432], [-5.689, 4.24, -15.403], [-0.452, 2.355, -15.42], [-1.311, 3.514, -15.404], [-3.075, 0.516, -15.396], [-3.902, 1.688, -15.374], [-0.878, 0.163, -14.864], [-6.092, 2.06, -14.814], [-3.495, 3.887, -14.789], [-6.211, 4.938, -13.181], [-0.855, 2.817, -13.164], [-3.455, 1.076, -13.129], [-0.93, 5.51, -12.286], [-5.97, 2.289, -12.136], [-3.908, 3.87, -12.062], [-1.926, 3.969, -10.206], [-1.871, 1.364, -10.04], [-3.952, 5.554, -9.89], [-7.713, 0.001, -9.863], [-5.853, 1.447, -9.861], [-3.89, 4.181, -7.844], [-1.952, 2.712, -7.802], [-5.84, 2.781, -7.855], [-7.81, 4.143, -7.84], [-3.912, 0.001, -5.882], [0.022, -0.008, -5.894], [-5.863, 1.391, -5.894], [-1.948, 1.361, -5.853], [-1.96, 2.772, -3.921], [-5.881, 2.772, -3.921], [-3.921, 4.158, -3.921], [0.0, 4.158, -3.921], [0.0, 0.0, -1.96], [-3.921, 0.0, -1.96], [-1.96, 1.386, -1.96], [-5.881, 1.386, -1.96], [-5.881, 2.772, 0.0], [-1.96, 2.772, 0.0], [0.0, 4.158, 0.0], [-3.921, 4.158, 0.0], [-3.921, 0.0, 1.96], [0.0, 0.0, 1.96], [-5.881, 1.386, 1.96], [-1.96, 1.386, 1.96], [-1.96, 2.772, 3.921], [-5.881, 2.772, 3.921], [-3.921, 4.158, 3.921], [0.0, 4.158, 3.921], [-0.008, 0.024, 5.857], [-3.955, -0.011, 5.913], [-1.988, 1.378, 5.863], [-5.895, 1.395, 5.892], [-7.86, 4.307, 7.86], [-3.971, 4.134, 7.888], [-1.977, 2.792, 7.776], [-5.932, 2.746, 7.881], [-2.23, 1.533, 9.816], [-3.893, 5.459, 9.926], [-5.841, 1.369, 9.95], [-0.17, 3.03, 10.144], [-0.193, 5.723, 10.404], [-3.279, 4.785, 12.144], [-5.937, 2.868, 12.119], [-0.301, 1.535, 12.454], [-5.752, 0.204, 13.226], [-3.108, 2.114, 13.101], [-0.551, 4.195, 13.184], [-5.796, 3.026, 14.805], [-3.167, 4.927, 14.81], [-0.552, 1.262, 14.981], [-5.356, 5.211, 15.468], [-0.139, 3.449, 15.458], [-3.586, 2.739, 15.412], [-0.975, 4.612, 15.47], [-6.173, 0.854, 15.447], [-2.762, 1.57, 15.429], [-7.059, 2.181, 17.01], [-4.491, 3.99, 16.971], [-1.89, 0.296, 16.995], [-7.087, 4.934, 16.998], [-4.476, 1.223, 16.975], [-1.877, 3.084, 16.988], [-6.204, 0.908, 18.498], [-3.6, 2.749, 18.487], [-0.99, 4.607, 18.491], [-0.14, 3.412, 18.495], [-5.363, 5.255, 18.494], [-2.759, 1.552, 18.492], [-0.564, 1.238, 19.231], [-5.788, 3.082, 19.241], [-3.18, 4.922, 19.238], [-5.795, 0.306, 20.727], [-3.18, 2.15, 20.728], [-0.565, 4.012, 20.727], [-0.146, 0.639, 21.474], [-5.374, 2.479, 21.475], [-2.757, 4.327, 21.477], [-6.218, 3.679, 21.477], [-3.606, 5.52, 21.477], [-0.989, 1.836, 21.475], [-7.089, 4.946, 22.986], [-4.511, 1.207, 22.974], [-1.864, 3.087, 22.967], [-7.1, 2.167, 22.979], [-4.49, 3.988, 22.98], [-1.876, 0.311, 22.978]]}}, {"contact_face": "(011)", "contact_strains_percent": [4.7, -4.5], "area_angstrom2": 43.5, "formula": "C28Co6Ge28Sc25Si28", "electron_barrier_eV": 0.68, "hole_barrier_eV": 0.35, "interface_energy_J_per_m2": 0.42, "rough_electron_barriers_at_the_semiconductors_upper_and_lower_faces_from_the_field_in_its_middle_eV": [0.44, 0.92], "k_mesh": [4, 4, 1], "largest_force_eV_per_angstrom": 0.329, "relaxation_settled": true, "thickest_mixed_layer_angstrom": 0.0, "contact_atoms": 59, "contact_atoms_over_3.6_angstrom_from_the_semiconductors": 47, "structure_from_the_learned_potential": {"lattice_angstrom": [[3.921, 5.545, 0.0], [-3.921, 5.545, 0.0], [-0.449, 0.882, 44.206]], "species": ["Sc", "Sc", "C", "C", "C", "C", "C", "C", "Sc", "Sc", "Sc", "Sc", "Ge", "Si", "Ge", "Si", "Ge", "Si", "Si", "Ge", "Si", "Ge", "Si", "Ge", "Si", "Si", "Ge", "Ge", "Si", "Si", "Ge", "Ge", "Si", "Si", "Ge", "Ge", "Si", "Si", "Ge", "Ge", "Si", "Si", "Ge", "Ge", "Si", "Si", "Ge", "Ge", "Si", "Si", "Ge", "Ge", "Ge", "Si", "Ge", "Si", "Ge", "Si", "Si", "Ge", "Si", "Ge", "Ge", "Si", "Ge", "Si", "Ge", "Si", "Sc", "Sc", "Sc", "Sc", "C", "C", "C", "Sc", "C", "C", "C", "Sc", "Sc", "Co", "Co", "Sc", "Sc", "C", "C", "C", "C", "Sc", "Sc", "C", "C", "C", "C", "Sc", "Sc", "Co", "Co", "Sc", "Sc", "C", "C", "C", "C", "Sc", "Sc", "C", "C", "C", "C", "Sc", "Sc", "Co", "Co"], "cartesian_positions_angstrom": [[1.677, 7.912, -16.246], [-0.271, 5.195, -16.225], [-2.298, 6.926, -16.029], [-0.262, 9.613, -16.006], [-0.413, 3.136, -15.163], [1.57, 5.905, -15.096], [-0.039, 8.746, -14.999], [-1.999, 6.136, -14.991], [1.678, 3.732, -14.483], [-0.315, 1.048, -14.384], [-1.899, 4.196, -13.887], [0.15, 6.938, -13.689], [-0.016, 9.85, -11.93], [-1.922, 8.287, -11.88], [0.027, 4.242, -11.874], [1.964, 8.192, -11.766], [-1.95, 6.948, -9.859], [0.016, 11.076, -9.857], [-0.005, 5.52, -9.836], [1.96, 6.905, -9.76], [-1.954, 8.319, -7.876], [0.008, 9.716, -7.867], [1.961, 8.323, -7.827], [0.003, 4.16, -7.854], [-3.917, 5.545, -5.891], [-0.001, 5.544, -5.887], [-1.957, 6.939, -5.898], [1.962, 6.928, -5.876], [-1.96, 8.317, -3.921], [-1.96, 2.772, -3.921], [0.0, 9.703, -3.921], [0.0, 4.158, -3.921], [0.0, 0.0, -1.96], [0.0, 5.545, -1.96], [-1.96, 6.931, -1.96], [1.96, 6.931, -1.96], [-1.96, 8.317, 0.0], [-1.96, 2.772, 0.0], [0.0, 9.703, 0.0], [0.0, 4.158, 0.0], [-3.921, 5.545, 1.96], [0.0, 5.545, 1.96], [-1.96, 6.931, 1.96], [1.96, 6.931, 1.96], [1.96, 2.772, 3.921], [-1.96, 2.772, 3.921], [0.0, 9.703, 3.921], [0.0, 4.158, 3.921], [-3.925, 5.535, 5.898], [-0.002, 5.547, 5.878], [-1.965, 6.93, 5.898], [1.961, 6.925, 5.867], [0.002, 4.162, 7.837], [-1.958, 2.781, 7.807], [-0.01, 9.691, 7.874], [-1.974, 8.299, 7.884], [1.962, 6.936, 9.744], [0.006, 5.557, 9.791], [-0.022, 11.07, 9.856], [-1.974, 6.913, 9.869], [-1.941, 2.833, 11.651], [0.032, 4.209, 11.763], [-0.049, 9.666, 11.832], [-2.006, 8.248, 11.888], [2.074, 7.039, 13.564], [-0.024, 5.491, 13.811], [-2.122, 6.849, 13.899], [-0.066, 10.927, 13.929], [-0.093, 8.255, 14.779], [-0.384, 3.513, 15.868], [1.769, 6.018, 15.929], [-1.898, 7.036, 16.967], [1.619, 3.954, 16.967], [0.32, 7.558, 17.016], [-0.342, 1.258, 17.035], [0.107, 9.96, 17.137], [-1.612, 4.694, 17.33], [2.05, 3.671, 18.283], [0.117, 0.984, 18.336], [-1.781, 2.57, 18.332], [0.22, 5.313, 18.374], [-2.346, 5.326, 19.187], [-0.44, 8.045, 19.107], [0.859, 2.515, 19.922], [2.828, 5.28, 19.911], [-0.888, 4.119, 20.023], [1.048, 6.883, 19.978], [-3.094, 5.851, 21.017], [-1.132, 8.632, 20.992], [-0.824, 6.21, 21.204], [1.13, 8.973, 21.175], [-0.529, 3.783, 21.38], [1.442, 6.562, 21.336], [-2.721, 5.525, 22.372], [-0.758, 8.303, 22.356], [-0.566, 1.574, 22.449], [1.401, 4.349, 22.443], [-1.243, 4.341, 23.213], [0.725, 7.122, 23.204], [-1.923, 7.096, 24.0], [0.04, 9.868, 23.999], [0.249, 3.146, 24.061], [2.213, 5.915, 24.067], [-1.953, 4.91, 25.047], [0.01, 7.679, 25.038], [0.334, 5.237, 25.225], [-1.627, 2.456, 25.228], [0.634, 2.822, 25.423], [2.596, 5.585, 25.436], [-1.584, 4.577, 26.389], [0.366, 7.329, 26.387], [-3.384, 6.148, 26.59], [-1.419, 8.926, 26.559], [-0.087, 3.397, 27.294], [1.89, 6.133, 27.329]]}, "structure_relaxed_in_r2scan": {"lattice_angstrom": [[3.921, 5.545, 0.0], [-3.921, 5.545, 0.0], [-0.417, 0.849, 44.189]], "species": ["Sc", "Sc", "C", "C", "C", "C", "C", "C", "Sc", "Sc", "Sc", "Sc", "Ge", "Si", "Ge", "Si", "Ge", "Si", "Si", "Ge", "Si", "Ge", "Si", "Ge", "Si", "Si", "Ge", "Ge", "Si", "Si", "Ge", "Ge", "Si", "Si", "Ge", "Ge", "Si", "Si", "Ge", "Ge", "Si", "Si", "Ge", "Ge", "Si", "Si", "Ge", "Ge", "Si", "Si", "Ge", "Ge", "Ge", "Si", "Ge", "Si", "Ge", "Si", "Si", "Ge", "Si", "Ge", "Ge", "Si", "Ge", "Si", "Ge", "Si", "Sc", "Sc", "Sc", "Sc", "C", "C", "C", "Sc", "C", "C", "C", "Sc", "Sc", "Co", "Co", "Sc", "Sc", "C", "C", "C", "C", "Sc", "Sc", "C", "C", "C", "C", "Sc", "Sc", "Co", "Co", "Sc", "Sc", "C", "C", "C", "C", "Sc", "Sc", "C", "C", "C", "C", "Sc", "Sc", "Co", "Co"], "cartesian_positions_angstrom": [[1.702, 7.944, -16.179], [-0.269, 5.232, -16.183], [-2.226, 6.891, -16.005], [-0.224, 9.605, -15.971], [-0.391, 3.147, -15.123], [1.577, 5.914, -15.06], [0.01, 8.827, -14.898], [-1.956, 6.21, -14.868], [1.714, 3.743, -14.426], [-0.265, 1.052, -14.335], [-1.844, 4.239, -13.822], [0.218, 6.927, -13.614], [-0.059, 9.846, -11.939], [-1.963, 8.248, -11.837], [0.037, 4.256, -11.829], [1.979, 8.198, -11.739], [-1.976, 6.923, -9.818], [-0.011, 11.062, -9.831], [-0.013, 5.526, -9.791], [1.951, 6.906, -9.731], [-1.972, 8.307, -7.85], [-0.013, 9.7, -7.852], [1.95, 8.322, -7.809], [-0.008, 4.155, -7.829], [-3.925, 5.538, -5.887], [-0.005, 5.54, -5.876], [-1.965, 6.933, -5.884], [1.956, 6.929, -5.868], [-1.96, 8.317, -3.921], [-1.96, 2.772, -3.921], [0.0, 9.703, -3.921], [0.0, 4.158, -3.921], [0.0, 0.0, -1.96], [0.0, 5.545, -1.96], [-1.96, 6.931, -1.96], [1.96, 6.931, -1.96], [-1.96, 8.317, 0.0], [-1.96, 2.772, 0.0], [0.0, 9.703, 0.0], [0.0, 4.158, 0.0], [-3.921, 5.545, 1.96], [0.0, 5.545, 1.96], [-1.96, 6.931, 1.96], [1.96, 6.931, 1.96], [1.96, 2.772, 3.921], [-1.96, 2.772, 3.921], [0.0, 9.703, 3.921], [0.0, 4.158, 3.921], [-3.916, 5.533, 5.896], [0.009, 5.544, 5.872], [-1.956, 6.932, 5.892], [1.969, 6.931, 5.865], [0.018, 4.165, 7.825], [-1.94, 2.776, 7.804], [0.006, 9.692, 7.871], [-1.957, 8.298, 7.868], [1.987, 6.936, 9.737], [0.033, 5.554, 9.77], [0.007, 11.066, 9.85], [-1.946, 6.912, 9.842], [-1.909, 2.834, 11.635], [0.072, 4.207, 11.734], [-0.017, 9.686, 11.85], [-1.969, 8.244, 11.845], [2.124, 7.046, 13.561], [0.048, 5.494, 13.774], [-2.059, 6.859, 13.864], [-0.007, 10.949, 13.981], [-0.043, 8.252, 14.753], [-0.421, 3.531, 15.873], [1.767, 6.058, 15.948], [-1.892, 7.022, 16.891], [1.645, 4.039, 16.971], [0.313, 7.559, 16.979], [-0.278, 1.464, 17.0], [0.103, 9.96, 17.091], [-1.626, 4.714, 17.289], [2.041, 3.684, 18.265], [0.012, 0.952, 18.274], [-1.83, 2.582, 18.33], [0.186, 5.31, 18.371], [-2.353, 5.393, 19.137], [-0.524, 8.002, 19.079], [0.825, 2.533, 19.87], [2.804, 5.313, 19.878], [-0.933, 4.1, 19.99], [1.018, 6.869, 19.966], [-3.118, 5.872, 20.993], [-1.182, 8.636, 20.983], [-0.845, 6.204, 21.218], [1.078, 8.995, 21.098], [-0.574, 3.773, 21.352], [1.404, 6.561, 21.326], [-2.747, 5.548, 22.345], [-0.778, 8.329, 22.335], [-0.6, 1.582, 22.432], [1.346, 4.358, 22.431], [-1.33, 4.248, 23.197], [0.768, 7.212, 23.2], [-1.908, 7.095, 23.985], [0.035, 9.883, 23.981], [0.242, 3.109, 24.066], [2.192, 5.894, 24.071], [-1.954, 4.9, 25.043], [0.018, 7.662, 25.039], [0.316, 5.229, 25.211], [-1.619, 2.448, 25.28], [0.634, 2.808, 25.422], [2.58, 5.574, 25.428], [-1.575, 4.626, 26.392], [0.386, 7.397, 26.392], [-3.37, 6.147, 26.597], [-1.405, 8.92, 26.573], [-0.071, 3.375, 27.314], [1.874, 6.098, 27.338]]}}], "notes_on_the_results": {"notes": ["at hole barriers under 0.13 eV the Fermi level is inside r²SCAN's own valence band, whose holes may hold the barrier up", "in 2 of its 4 cells the two crystals have mixed, so the interface isn't abrupt: the barrier there is that of the mixed layer found, and not of the contact's own crystal and face, and the interface energy includes the heat of that reaction, as far as this thin cell and short search let it go", "the search could add or remove atoms at the chemical potentials given, as if from a reservoir, and the interface energy includes what that gained; had the two crystals been their only source, with pure elements left over, the same cells would give 1.47 J/m², or less if those elements reacted in turn"]}, "run_times": ["structure search with the learned potential PET-MAD, 6 runs (106 to 232 atoms): 896 to 2,097 s each on 16 vCPUs (AMD EPYC).", "r²SCAN relaxation in our DFT code, 4 runs (106 to 219 atoms): 161 to 624 s each on 16 vCPUs (AMD EPYC, Intel Xeon).", "r²SCAN single point in our DFT code (169 atoms): 1,053 s on 16 vCPUs (AMD EPYC).", "r²SCAN single point in our DFT code (219 atoms): 162 s on 60 vCPUs (Intel Xeon).", "r²SCAN single point in our DFT code, 2 runs (106 to 115 atoms): 92 to 110 s each on 16 vCPUs (AMD EPYC)."]}